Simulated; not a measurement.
{"formula": "Cu2WS4", "space_group": "I-42m", "property": "point defect", "of": {"defect": "Ta on W's site"}, "method": {"name": "HSE06 supercell at one k-point, with the atoms held where r²SCAN+rVV10 left them after a search in PBEsol, and corrected for its size", "program": "VASP 6.6.1, with our DFT code for the band gap and the permittivities, and pydefect 0.10.1 for the correction"}, "notes": ["Charges from +1 to −1 were calculated, in a supercell of 56 atoms whose images lie 10.8 Å apart. There, at one mean-value k-point, away from Γ, VASP relaxed nine defect structures with PBEsol, and then, with r²SCAN+rVV10, the best at each charge that the defect held. A relaxation stops, often at its first step in the second functional, once it is predicted to gain under 4 meV more in the first or 8 meV in the second, and that gain is counted. One that runs out of steps may have up to 50 meV left. The size correction (after Kumagai and Oba) uses a static permittivity of 5.0 to 7.5 by axis.", "Where Ta has a partly filled d or f shell, its levels are less sure, since its structures and spins come from semilocal functionals, and a hybrid too can misplace such a shell.", "Only the nearest neighbours are listed, so longer bonds may be left out.", "Spin–orbit coupling is left out, though it is strong in the 5d shell of Ta, so any level or spin that involves that shell is less sure.", "The remaining notes are on the crystal's structure and ground state.", "r²SCAN+rVV10 puts Cu's and Ag's filled d levels too high, so such a compound's gap is typically 0.6 to 1.1 eV too narrow, and can close."], "caution": "Some of these results are doubtful; see the notes after them.", "values": {"host_band_gap_eV": 2.33, "stable_charges": [0, -1], "transition_levels": [{"charges": "0/-1", "above_valence_band_eV": 0.47, "below_conduction_band_eV": 1.86}]}, "structure": {"cell": {"a": 5.393, "c": 10.119}, "sites": [["Cu", "4c", 0, 0.5, 0], ["W", "2a", 0, 0, 0], ["S", "8i", 0.239, 0.239, 0.1274]], "relaxed_in": "r²SCAN+rVV10", "starting_structure": "a measured one from the Crystallography Open Database"}, "ground_state": {"method": "r²SCAN+rVV10", "program": "our DFT code", "energy_above_hull_meV_per_atom": 39, "magnetic_order": "none"}, "repeats": [{"of": "the study of a defect in HSE06", "report": ["Our DFT code repeated one HSE06 run for each charge that counts, on the structure that was picked from VASP's runs, with its own PAW files. Counting from the valence-band top, it has (0/−1) at 0.46 eV (0.47 eV). VASP's values are in brackets. The gap, the step from the supercell's k-point to the true valence-band top and the permittivity weren't repeated. Our DFT code's orbitals weren't examined, so VASP's runs decide which states count.", "VASP finds no donor level, and the states that our DFT code repeated give none."], "run_times": {"this_calculation": ["Our DFT code, HSE06 single point, 4 runs (56 atoms, 1 k-point): from 62 s (charged cell) to 2.6 min (spin-polarised, charged cell) on 16 vCPUs (AMD EPYC), summing to 7.3 min.", "pydefect, finite-size charge corrections, 2 runs: 2 s each on 4 vCPUs (AMD EPYC).", "Our DFT code, r²SCAN+rVV10 single point with band energies (7 atoms, 147 k-points, bands at 26 k-points): 9 s on 4 vCPUs (AMD EPYC).", "Together these used 2.0 vCPU-hours."]}}], "notes_on_the_results": {"notes": ["VASP then ran HSE06 on three of the defect's structures and on the perfect cell, with the atoms held. Those are the states that were stable in r²SCAN or might become so, with any other spin that lay lowest in PBEsol but that neither of the two could hold, and the hybrid hasn't tested any other charge. The valence-band top is the perfect cell's highest level, moved by r²SCAN's step from its k-point to the true top, and the gap of 2.3 eV is HSE06's by our DFT code. These values leave out spin–orbit coupling, which narrows the ground state's gap by 0.02 eV.", "As the Fermi level rises through the gap, the defect's charge goes from 0 to −1. (0/−1) lies 0.47 eV above the valence-band top and 1.86 eV below the conduction-band bottom. No positive state was found to be stable in the gap (though the crossing (+1/0) lies only 0.13 eV inside the valence band).", "Counting from the valence-band top, the study from r²SCAN+rVV10's energies, in the same gap, has (0/−1) at 0.78 eV. Not all of that study's levels are settled.", "At a charge of −1, it has 4 S at 2.29 Å and 4 Cu at 2.72 Å, where W had 4 S at 2.23 Å and 4 Cu at 2.70 Å. At a charge of 0, with one unpaired electron and 39% of the atoms' spin on two S and two Cu, it has 4 S at 2.29 Å and 4 Cu at 2.73 Å, where W had 4 S at 2.23 Å and 4 Cu at 2.70 Å."], "on_the_method": {"known_error": "Only two deep acceptors' levels were checked, which were 0.06 and 0.13 eV deeper than measured."}}, "run_times": {"this_property": ["Our DFT code, r²SCAN single point, 2 runs (7 atoms): 7 s (75 k-points) and 10 s (245 k-points) on 4 vCPUs (AMD EPYC).", "Our DFT code, r²SCAN single point with band energies, 3 runs (7 atoms, 75 k-points): from 9 s (bands at 12 k-points) to 14 s (bands at 63 k-points) on 4 vCPUs (AMD EPYC), summing to 34 s.", "Our DFT code, HSE06 single point with band energies (7 atoms, 75 k-points, bands at 5 k-points): 45 s on 16 vCPUs (AMD EPYC).", "Our DFT code, r²SCAN single point with band energies (7 atoms, 147 k-points, bands at 4 k-points): 9 s on 4 vCPUs (AMD EPYC).", "Our DFT code, r²SCAN DFPT Γ-point phonons, permittivity and Born charges with their ground state (7 atoms, 5×5×5 k-mesh, further k-points of its own for the field's response): 22 s on 16 vCPUs (AMD EPYC).", "pydefect, finite-size charge corrections, 16 runs: 2 to 3 s each on 4 vCPUs (AMD EPYC), summing to 36 s.", "Its runs, timed or not, include those on the perfect crystal, and the semilocal search for the defect's structures."]}}